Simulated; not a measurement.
{"formula": "CsAgSnCl6", "space_group": "P312", "property": "spin–orbit splittings at the band edges", "method": {"name": "r²SCAN with spin–orbit coupling", "program": "dft", "known_error": "In our tests on 11 semiconductors with no atom heavier than tellurium, r²SCAN's split-off energies were typically 5% under the measured ones (in Carrier and Wei, arXiv:cond-mat/0403409), while its gaps are usually too narrow, and its spin splittings have had only one test against measurement (Sakano et al., arXiv:1205.3005)."}, "notes": ["The bands, and so the gap, were made self-consistent with spin–orbit coupling, with no atom moved.", "Coordinates of k are in the reciprocal axes of the conventional cell.", "The remaining notes are on the crystal's structure and ground state.", "r²SCAN+rVV10 puts Cu's and Ag's filled d levels too high, so such a compound's gap is typically 1 to 2 eV too narrow, and can close."], "values": {"r²SCAN_gap_without_the_coupling_eV": 2.27, "r²SCAN_gap_with_the_coupling_eV": 2.23, "valence_top_at": "near k = (0, 0, 0.17)", "conduction_bottom_at": "Γ", "valence_spin_splitting_meV": 15, "valence_spin_splitting_coefficient_α_eV_Å": 0.07, "conduction_spin_splitting_meV": 0, "conduction_spin_splitting_coefficient_α_eV_Å": "under 0.05"}, "structure": {"cell": {"a": 6.766, "c": 7.59}, "sites": [["Cs", "1a", 0, 0, 0], ["Ag", "1d", "1/3", "2/3", 0.5], ["Sn", "1f", "2/3", "1/3", 0.5], ["Cl", "6l", 0.3798, 0.0313, 0.6882]], "relaxed_in": "r²SCAN+rVV10", "starting_structure": "a calculated one from the Alexandria database"}, "ground_state": {"method": "r²SCAN+rVV10", "program": "dft", "energy_above_hull_meV_per_atom": 63, "magnetic_order": "none"}, "notes_on_the_results": {"notes": ["Without the coupling, neither edge is a threefold level that lies clear of the other bands, so no split-off energy is given.", "Spins at the valence edge: the band's two branches lie 15 meV apart. The edge lies 0.138 Å⁻¹ from Γ, where time reversal makes them meet, and 6.7 meV higher than the band there. Near Γ they part by 2αk, with a linear coefficient α of 0.07 eV Å along [0 0 1] and next to nothing across it. The spins keep mostly to one axis, along [0 0 1]. Their component along it makes up 100% of their squared length, with each direction of k weighted by its splitting squared. Rashba's pattern makes up 0% of the spins' squared length, with the same weights.", "Spins at the conduction edge: the band's two branches lie within 1 meV of each other. Near Γ they have no splitting that is linear in k, or one with a coefficient under 0.05 eV Å. The fit gives about 0.007, which is too small to be resolved here."]}, "run_times": {"this_property": ["r²SCAN single point, 2 runs (9 atoms): 15 s (48 k-points) and 24 s (150 k-points) on 4 vCPUs (Intel Xeon).", "r²SCAN single point with band energies, 2 runs (9 atoms, 48 k-points): 16 s (bands at 17 k-points) and 24 s (bands at 33 k-points) on 4 vCPUs (Intel Xeon).", "r²SCAN+SOC single point with band energies (9 atoms, 48 k-points, with a search for the band edges over many further k-points): 48 s on 16 vCPUs (Intel Xeon).", "Together these used 18 vCPU-minutes."]}}